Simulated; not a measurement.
{"material": "amorphous Zn₅₇Zr₂₇W₁₀Ga₆ oxide", "family": "amorphous oxide semiconductors", "design": {"base": "Zn", "second": "Ga", "second_percent": 6, "third": "W", "third_percent": 10, "fourth": "Zr", "fourth_percent": 27}, "nominal_atomic_percent": {"Ga": 2.4, "O": 60.0, "W": 4.0, "Zn": 22.8, "Zr": 10.8}, "method": "One cell of this glass, which learned potentials quenched from the melt and DFT then relaxed. One cell's values scatter about the glass's. Springs kept the hot anions from pairing. So fast a quench leaves more disorder than a real glass has, and the composition may really crystallise or unmix. VASP then calculated the cells in r²SCAN+rVV10 at one k-point, without spin. A cell counts as relaxed if no force is over 0.15 eV/Å. A learned potential proposes how the ions follow a strain or a field, and directions in which it slides are pinned. That can leave one cell's modulus a fifth too high. The moduli are Voigt's averages, an upper bound. Neighbours are counted within 1.32 times the cation's usual distance to its three nearest anions, and their means are over the cations. The mean bond length averages each kind of bond's median. The formation energy is from the elements' crystals and molecules, whose runs had their own cutoff and k-meshes, with no correction. The electrons' responses are plain r²SCAN's. The spectrum is of independent electrons on a finer mesh, with the empty bands raised by HSE06's shift. Tauc's line is fitted where α is 30,000 to 200,000 per cm, and no gap is given where it ends well below the cells' lowest transitions. The index is at 633 nm, from ε∞ in a finite field, with that spectrum's dispersion.", "check_against_measurements": {"summary": "Against measurements on dense films and bulk glasses of oxides and oxynitrides, this method's mean error, and its root-mean-square error in a change, were: density 1% low and 5% (45 cases); Young's modulus 18% low and 21% (29 cases); index 1% high and 3% (34 cases); dielectric constant κ 3% low and 37% (76 cases); Tauc gap 13% low and 23% (31 cases, and 1 with no value). Over amorphous materials of all sorts, they were 1% high and 2% for 50 bond lengths, and 1% high and 13% for 53 coordination numbers. No formation energy or thermal conductivity was compared.", "properties": {"density": {"bar": "met", "least_change_taken_as_resolved": "12%"}, "Young's modulus": {"bar": "missed, with an error in a change of 21% (23% among films), against a bar of 11% and 64% for predicting no change", "least_change_taken_as_resolved": "26%"}, "refractive index": {"bar": "missed, with an error in a change of 4.1% among films, against a bar of 3.5% and 19% for predicting no change", "least_change_taken_as_resolved": "7%"}, "dielectric constant κ": {"bar": "missed, with an error in a change of 37% (45% among films), against a bar of 15% and 90% for predicting no change", "least_change_taken_as_resolved": "57%"}, "mean bond length": {"bar": "missed, with an error in a change of 2.7% among films, against a bar of 2% and 22% for predicting no change", "least_change_taken_as_resolved": "4%"}, "mean coordination number": {"bar": "missed, with an error in a change of 13% (15% among films), against a bar of 10% and 69% for predicting no change", "least_change_taken_as_resolved": "17%"}}}, "atoms_in_the_cell": {"Ga": 2, "O": 60, "W": 4, "Zn": 23, "Zr": 11}, "density_g_per_cm3": 5.923, "youngs_modulus_gpa": 102.567, "mean_coordination": 5.225, "mean_bond_length_angstrom": 2.042, "formation_energy_ev_per_atom": -2.359, "bulk_modulus_gpa": 95.1, "shear_modulus_gpa": 38.844, "failures": [], "structure_from_the_learned_potential": {"cubic_cell_side_angstrom": 10.717, "positions_angstrom": {"Ga": [[7.043, 5.546, 10.186], [9.193, 3.339, 0.36]], "O": [[2.408, 3.103, 9.376], [2.824, 5.414, 1.16], [4.472, 6.207, 6.6], [10.634, 3.832, 7.16], [4.614, 0.684, 3.973], [2.247, 4.688, 6.363], [4.209, 8.0, 9.303], [9.706, 5.365, 4.971], [10.505, 10.69, 2.623], [1.872, 8.062, 7.454], [6.632, 1.765, 8.815], [3.284, 2.178, 6.526], [9.516, 2.419, 1.919], [8.042, 6.766, 0.538], [1.702, 8.562, 2.837], [7.846, 4.432, 3.254], [3.802, 9.816, 6.093], [8.474, 0.404, 0.243], [3.468, 0.343, 8.629], [7.403, 6.975, 3.884], [6.947, 10.167, 4.23], [10.153, 6.713, 8.902], [9.566, 2.501, 9.481], [5.007, 3.758, 7.747], [7.481, 4.048, 0.574], [2.279, 0.744, 2.935], [0.623, 2.214, 4.777], [9.696, 9.43, 5.129], [4.616, 3.514, 2.135], [4.664, 1.977, 0.0], [7.903, 4.616, 8.719], [2.296, 2.804, 1.467], [3.589, 5.839, 3.702], [2.598, 5.801, 9.321], [1.318, 10.494, 5.559], [1.223, 4.236, 3.184], [4.913, 8.482, 3.921], [6.099, 9.942, 9.363], [6.699, 1.571, 1.967], [5.117, 5.412, 10.266], [10.348, 8.428, 0.619], [8.797, 1.34, 4.354], [5.266, 10.374, 1.172], [0.551, 0.941, 0.324], [2.166, 7.889, 0.19], [3.365, 3.191, 4.221], [6.83, 6.938, 8.802], [7.864, 9.226, 2.118], [6.153, 8.629, 6.294], [5.855, 4.824, 4.887], [0.939, 9.848, 9.244], [10.477, 4.719, 0.142], [7.974, 3.454, 6.084], [4.588, 7.474, 1.344], [7.432, 6.205, 6.301], [8.933, 0.868, 7.407], [8.776, 9.431, 8.974], [0.763, 1.091, 7.673], [5.988, 0.626, 6.493], [2.91, 10.59, 0.636]], "W": [[3.042, 4.361, 2.757], [3.617, 6.807, 10.567], [5.366, 10.256, 5.181], [7.989, 4.886, 5.078]], "Zn": [[4.215, 9.85, 10.116], [8.492, 8.982, 0.271], [5.93, 8.873, 2.186], [9.845, 4.858, 8.517], [0.639, 9.288, 4.172], [6.293, 5.298, 7.702], [3.353, 7.71, 2.945], [0.901, 7.92, 9.175], [2.677, 6.369, 7.381], [8.56, 7.622, 8.389], [8.123, 2.745, 8.018], [5.738, 8.372, 8.167], [4.836, 1.594, 7.834], [7.844, 6.103, 2.252], [2.3, 1.259, 10.086], [10.05, 6.577, 0.256], [1.627, 4.302, 10.701], [6.543, 3.469, 2.203], [7.314, 10.643, 7.923], [2.594, 1.237, 4.852], [8.281, 8.676, 4.138], [4.472, 3.642, 9.74], [0.543, 4.222, 5.149]], "Zr": [[0.686, 2.029, 2.579], [1.1, 9.711, 1.199], [4.022, 1.254, 1.912], [8.397, 0.582, 2.585], [10.027, 0.458, 9.355], [4.18, 4.123, 5.885], [10.053, 0.718, 5.707], [2.14, 10.043, 7.396], [6.484, 0.884, 10.633], [1.618, 2.923, 7.538], [5.685, 6.974, 5.147]]}}, "structure_relaxed_by_dft": {"cubic_cell_side_angstrom": 10.677, "positions_angstrom": {"Ga": [[7.008, 5.542, 10.141], [9.151, 3.324, 0.381]], "O": [[2.398, 3.085, 9.339], [2.815, 5.425, 1.17], [4.462, 6.165, 6.593], [10.593, 3.82, 7.124], [4.597, 0.684, 3.968], [2.243, 4.663, 6.323], [4.173, 7.962, 9.235], [9.701, 5.431, 4.942], [10.457, 10.64, 2.644], [1.826, 8.03, 7.408], [6.614, 1.772, 8.793], [3.279, 2.153, 6.501], [9.456, 2.396, 1.938], [7.997, 6.77, 0.535], [1.67, 8.498, 2.819], [7.853, 4.406, 3.254], [3.804, 9.758, 6.094], [8.447, 0.388, 0.231], [3.466, 0.328, 8.599], [7.364, 6.912, 3.875], [6.943, 10.122, 4.205], [10.103, 6.677, 8.859], [9.551, 2.522, 9.445], [4.986, 3.733, 7.719], [7.445, 4.054, 0.594], [2.263, 0.726, 2.919], [0.615, 2.217, 4.762], [9.648, 9.375, 5.154], [4.611, 3.516, 2.119], [4.64, 1.961, 10.677], [7.856, 4.604, 8.685], [2.297, 2.814, 1.465], [3.639, 5.828, 3.725], [2.553, 5.765, 9.287], [1.321, 10.457, 5.528], [1.226, 4.236, 3.174], [4.891, 8.468, 3.895], [6.089, 9.902, 9.331], [6.654, 1.551, 1.974], [5.077, 5.404, 10.206], [10.292, 8.411, 0.603], [8.743, 1.338, 4.361], [5.251, 10.324, 1.159], [0.543, 0.972, 0.361], [2.142, 7.868, 0.188], [3.36, 3.169, 4.195], [6.807, 6.936, 8.77], [7.848, 9.169, 2.108], [6.135, 8.578, 6.238], [5.869, 4.79, 4.879], [0.953, 9.836, 9.258], [10.434, 4.715, 0.18], [8.012, 3.464, 6.065], [4.575, 7.453, 1.326], [7.403, 6.216, 6.292], [8.907, 0.9, 7.389], [8.76, 9.389, 8.879], [0.763, 1.072, 7.64], [5.985, 0.626, 6.469], [2.903, 10.545, 0.642]], "W": [[3.044, 4.364, 2.749], [3.591, 6.774, 10.517], [5.359, 10.204, 5.159], [7.99, 4.908, 5.067]], "Zn": [[4.201, 9.786, 10.084], [8.418, 8.918, 0.223], [5.922, 8.814, 2.154], [9.812, 4.808, 8.525], [0.626, 9.248, 4.159], [6.229, 5.317, 7.679], [3.335, 7.689, 2.921], [0.869, 7.905, 9.143], [2.629, 6.335, 7.342], [8.534, 7.578, 8.236], [8.092, 2.748, 7.967], [5.71, 8.356, 8.119], [4.824, 1.572, 7.809], [7.82, 6.058, 2.232], [2.303, 1.251, 10.057], [10.013, 6.566, 0.258], [1.612, 4.284, 10.658], [6.528, 3.447, 2.242], [7.305, 10.598, 7.885], [2.577, 1.24, 4.828], [8.255, 8.609, 4.138], [4.447, 3.621, 9.699], [0.53, 4.23, 5.121]], "Zr": [[0.679, 2.023, 2.558], [1.096, 9.67, 1.196], [4.019, 1.242, 1.916], [8.353, 0.551, 2.603], [9.994, 0.46, 9.33], [4.171, 4.086, 5.859], [10.013, 0.718, 5.692], [2.146, 10.001, 7.361], [6.462, 0.887, 10.595], [1.607, 2.906, 7.504], [5.624, 6.926, 5.096]]}}, "run_times": ["melt and quench on the learned potential PET-MAD-S 1.6 (with VASP's single points, to correct its pressure), 6 runs (100 atoms): 2,185 to 4,380 s each on 16 vCPUs (AMD EPYC, Intel Xeon).", "r²SCAN+rVV10 relaxation in VASP, 6 runs (100 atoms): 610 to 4,135 s each on 16 vCPUs (AMD EPYC, Intel Xeon).", "r²SCAN response to a field in VASP, 4 runs (100 atoms): 3,077 to 3,407 s each on 16 vCPUs (AMD EPYC).", "r²SCAN+rVV10 force constants in VASP, 4 runs (100 atoms): 1,329 to 1,534 s each on 16 vCPUs (AMD EPYC).", "r²SCAN+rVV10 elastic constants in VASP, 6 runs (100 atoms): 1,579 to 2,533 s each on 16 vCPUs (AMD EPYC, Intel Xeon).", "HSE06 levels in VASP, 4 runs (100 atoms): 243 to 505 s each on 16 vCPUs (AMD EPYC, Intel Xeon).", "r²SCAN optical spectrum in VASP, 4 runs (100 atoms): 1,428 to 1,781 s each on 16 vCPUs (AMD EPYC)."]}